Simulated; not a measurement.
{"formula": "Cs5PdAuO2", "space_group": "P4/mmm", "property": "relaxed structure and formation energy", "method": {"name": "r²SCAN+rVV10", "program": "our DFT code"}, "notes": ["A learned potential took the relaxation's first steps, and DFT finished it. No distortion of lower symmetry was looked for, except any that an order of spins or orbitals brings, so the crystal may be unstable against one.", "The values with spin–orbit coupling rest on a further run, with no atom moved. All the others leave it out. In our tests on six compounds, our DFT code and VASP differed by 0.01 eV per atom on average in the coupling's effect on the formation energy.", "The hull is built from a list of measured and predicted phases of these elements, in the same method. Most of those were relaxed by a learned potential and then loosely by DFT, which in a few left the potential's cell as it was.", "In our tests the cohesive energies of 22 transition metals missed by 0.4 eV per atom on average, and a compound carries its elements' errors in proportion.", "The states at the Fermi level are averaged over about 0.1 eV.", "A label such as Cs1 counts that element's sites, in the structure's order.", "The formation energy is relative to bcc Cs, fcc Pd (ferromagnetic in r²SCAN+rVV10, unlike the real metal; the moments lower that metal by about 10 meV per Pd atom), fcc Au and O₂ molecules.", "Our list of phases has no other structure of this formula, so none was compared."], "structure": {"cell": {"a": 5.774, "c": 9.63}, "sites": [["Cs", "1a", 0, 0, 0], ["Cs", "4i", 0, 0.5, 0.2844], ["Pd", "1b", 0, 0, 0.5], ["Au", "1c", 0.5, 0.5, 0], ["O", "2g", 0, 0, 0.2878]], "relaxed_in": "r²SCAN+rVV10", "before_relaxation": {"source": "a calculated one from the Alexandria database", "space_group": "P4/mmm", "cell": {"a": 5.972, "c": 9.873}, "sites": [["Cs", "1a", 0, 0, 0], ["Cs", "4i", 0, 0.5, 0.2859], ["Pd", "1b", 0, 0, 0.5], ["Au", "1c", 0.5, 0.5, 0], ["O", "2g", 0, 0, 0.2921]]}}, "values": {"formation_energy_eV_per_atom": -0.791, "energy_above_hull_meV_per_atom": 91, "cohesive_energy_eV_per_atom": 2.77, "band_gap_eV": 0.0, "states_at_fermi_level_per_eV_per_atom": 0.73, "unenhanced_sommerfeld_coefficient_mJ_per_K2_per_mol_of_atoms": 1.72, "density_g_per_cm3": 5.17, "volume_Å3_per_atom": 35.67, "magnetic_order": "none", "formation_energy_with_spin_orbit_eV_per_atom": -0.779, "band_gap_with_spin_orbit_eV": 0.0, "states_at_fermi_level_with_spin_orbit_per_eV_per_atom": 0.7, "dimensions_of_bonding": 3, "is_polar": false, "nearest_neighbours_Å": {"Pd–O": 2.04, "Cs–O": 2.77, "Cs–Au": 3.98}, "neighbours": {"Cs1": "2 O at 2.77 Å (180° apart), 8 Cs at 3.98 Å and 4 Au at 4.08 Å", "Cs2": "2 O at 2.89 Å (179° apart), 2 Pd at 3.56 Å, 7 Cs (2 at 3.98, 4 at 4.08 and 1 at 4.15 Å) and 2 Au at 3.98 Å", "Pd": "2 O at 2.04 Å (180° apart)", "Au": "12 Cs (8 at 3.98 and 4 at 4.08 Å) [cuboctahedron]", "O": "1 Pd at 2.04 Å and 5 Cs (1 at 2.77 and 4 at 2.89 Å) [OPdCs₅ octahedron]"}, "lowest_mixture_of_other_formulas": [{"formula": "Cs3AuO", "space_group": "P6_3/mmc", "share_of_atoms": 0.556, "formation_energy_eV_per_atom": -0.871, "structure_is_from": "the Materials Project"}, {"formula": "Cs2O", "space_group": "R-3m", "share_of_atoms": 0.333, "formation_energy_eV_per_atom": -1.195, "structure_is_from": "the Materials Project"}, {"formula": "Pd", "share_of_atoms": 0.111}], "energy_above_that_mixture_meV_per_atom": 91}, "notes_on_the_results": {"notes": ["No lower state came from starting with parallel or opposed spins. The relaxation ended with a net 0.13 μB in its cell of 9 atoms, which counts as only a trace, so the final run had no spin."], "on_the_method": {"known_error": "On compounds with a large volume per atom in our tests, it missed measured formation enthalpies by 0.06 eV per atom and volumes by 1.7% on average. Its competing phases and elements may have used any of our builds. Put on one zero, their energies agreed within 0.13 meV per atom in nine of ten, but about one magnetic run in fifty ended in another state."}}, "run_times": {"relaxation_and_ground_state": ["The learned potential PET-MAD, first guess at the structure, which DFT may not use (9 atoms): 17 s on 4 vCPUs (AMD EPYC).", "Our DFT code, r²SCAN+rVV10 single point, 6 runs (9 atoms): from 5 s (100 k-points, light settings) to 8 s (36 k-points, spin-polarised) on 4 vCPUs (AMD EPYC), summing to 37 s.", "Our DFT code, r²SCAN+rVV10 single point, 3 runs (18 atoms, spin-polarised, light settings): from 9 s (75 k-points) to 10 s (50 k-points) on 16 vCPUs (AMD EPYC), summing to 28 s.", "Our DFT code, r²SCAN+rVV10 relaxation, 2 runs (9 atoms): 8 s (128 k-points, spin-polarised, 5 steps) and 36 s (294 k-points, 4 steps) on 16 vCPUs.", "Our DFT code, r²SCAN+rVV10 single point with band energies (9 atoms, 150 k-points, bands at 88 k-points): 12 s on 16 vCPUs (Intel Xeon).", "Our DFT code, r²SCAN+rVV10 single point with density of states (9 atoms, 75 k-points, 600-point k-mesh for the density of states): 12 s on 16 vCPUs (Intel Xeon).", "Our DFT code, r²SCAN+rVV10+SOC single point with density of states (9 atoms, 75 k-points, 600-point k-mesh for the density of states): 56 s on 16 vCPUs (AMD EPYC).", "Together these used 44 vCPU-minutes."]}}